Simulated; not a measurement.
{"formula": "Sr2CdBiAs", "space_group": "Cmc2_1", "property": "refractive index and optical absorption", "method": {"name": "r²SCAN+rVV10 by independent particles, moved to HSE06's gap, without excitons, local fields, phonons or spin–orbit coupling", "program": "dft", "known_error": "In our test on PbTe, whose gap spin–orbit coupling nearly closes, this method falsely made it a solar cell of 28% efficiency."}, "notes": ["If p, d or f levels of Bi form a band edge, spin–orbit coupling mixes them, which can shrink the spread between polarisations.", "The onsets share the error of HSE06's gap. In our tests on 56 compounds of Tl, Pb or Bi, HSE06 without spin–orbit coupling missed the measured gap by 0.5 eV on average, and was usually too wide.", "The remaining notes are on the crystal's structure and ground state.", "The ground state's two gaps alone don't show whether spin–orbit coupling has inverted the bands.", "Without spin–orbit coupling, the gap in r²SCAN+rVV10 of a compound of Pb, Bi or Po can be far wider than the real one, as it is in PbTe and Bi₂Te₃.", "With spin–orbit coupling a gap in r²SCAN+rVV10 is usually too narrow, unless the bands are inverted, so it needn't be nearer the real one than the gap without."], "caution": "Some of these results are doubtful; see the notes after them.", "values": {"refractive_index_at_long_wavelengths": 3.28, "electronic_permittivity": 10.8, "refractive_index_at_589_nm": 3.98, "refractive_index_at_589_nm_by_polarisation": {"along a": 4.04, "along b": 4.13, "along c": 3.77}, "birefringence_at_long_wavelengths": 0.139, "birefringence_at_589_nm": 0.357, "abbe_number": null, "onset_of_direct_absorption_at_1_per_μm_eV": 1.02, "onset_above_band_gap_eV": 0.26, "onset_of_direct_absorption_at_10_per_μm_eV": 1.98, "direct_absorption_at_589_nm_per_μm": 13, "efficiency_of_an_ideal_solar_cell_0.5_μm_thick_by_direct_absorption_percent": 21.0}, "structure": {"cell": {"a": 4.638, "b": 18.202, "c": 7.381}, "sites": [["Sr", "4a", 0, 0.0215, 0], ["Sr", "4a", 0, 0.1891, 0.2953], ["Cd", "4a", 0, 0.4051, 0.1536], ["Bi", "4a", 0, 0.1769, 0.7741], ["As", "4a", 0, 0.4404, 0.7856]], "relaxed_in": "r²SCAN+rVV10", "starting_structure": "a calculated one, made by putting other elements into a structure from the Materials Project or the Crystallography Open Database and relaxing it with the learned potential PET-OMat"}, "ground_state": {"method": "r²SCAN+rVV10", "program": "dft", "energy_above_hull_meV_per_atom": 12, "magnetic_order": "none"}, "notes_on_the_results": {"notes": ["Spin–orbit coupling takes much of HSE06's gap, so this spectrum, which lacks it, may be far from the real one.", "Every transition is moved up by 0.15 eV, which makes the least direct gap 0.76 eV, as in HSE06. That is also its band gap.", "The transition across r²SCAN+rVV10's least direct gap, at Γ, is allowed: its Kane energy 2|p|²/m is 2.16 eV, as a mean over polarisations (6.5 along a, 0.00 along b and 0.00 along c). Another strong transition lies only 0.13 eV higher, and isn't counted.", "Some polarisation reaches 1 per μm at 0.87 eV, and at 1.15 eV all of them do, a spread of 0.28 eV. By axis, it is first reached at 0.87 eV along a, 1.15 eV along b and 0.94 eV along c.", "Up to 8 eV, the mean ε₂, smoothed by 0.1 eV, has a peak of 18 at 3.2 eV.", "Light of 589 nm lies above the direct gap, so the index there is the real part of a complex one, which we haven't tested and which can change fast with the wavelength. The mean index rises by 0.6719 from 656 to 486 nm, for an Abbe number of 4.4, which doesn't count, since the crystal absorbs at or near those wavelengths.", "Sunlight (AM1.5G) offers 57.0 mA/cm² above the band gap of 0.76 eV, of which a film 500 nm thick on a mirror, with no reflection at its front, absorbs 47.9. With only the radiative loss of a perfect absorber with that gap, a film's efficiency would be 21.0%.", "Spin–orbit coupling, which is left out, narrows the least direct gap by 0.35 eV, and may move the onsets by as much. A solar cell's efficiency could be far from this one.", "Spin–orbit coupling may invert these bands, which would make this spectrum's edge false."]}, "run_times": {"this_property": ["HSE06 single point with band energies (10 atoms, 48 k-points, bands at 1 k-point): 34 s on 16 vCPUs (Intel Xeon).", "r²SCAN+rVV10 single point with independent-particle optics (10 atoms, 135 k-points, 145 bands, k·p interpolation between the k-points): 3.1 min on 4 vCPUs (Intel Xeon).", "r²SCAN+rVV10 single point with independent-particle optics (10 atoms, 135 k-points, 1 k-point for the optics, 37 empty bands): 1.8 min on 4 vCPUs (Intel Xeon).", "Together these used 28 vCPU-minutes."]}}